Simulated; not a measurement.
{"formula": "Na2PbPaCl8", "space_group": "P2/m", "property": "orbital make-up of the electronic states", "method": {"name": "r²SCAN+rVV10, with Löwdin's projections of the states", "program": "our DFT code", "known_error": "In our tests on 61 crystals, our DFT code and VASP agreed within 0.05 eV on a centre and 1 point on a share nine times in ten, but another choice of orbitals often changes a share by 10 to 60% of itself, and typically moves a centre by 0.1 eV, or by 0.3 for an early metal's d and 0.7 for a metal's p."}, "notes": ["Our DFT code projects the states on free atoms' orbitals, made orthogonal by Löwdin's method, and our own script averages over energy, so counts and shares are approximate.", "A shell's centre is the mean energy of the middle 80% of its filled states, over all its element's atoms, and its marks are the means around their 10% and 90% points. Its count includes its share of the bonds, so a formally empty shell has one too.", "Energies are from the valence-band top, and states are counted down to −12 eV, or −17 for Pb 6s, Pb 6p, Pa 6d and Cl 3p. A shell may have gaps between its marks, so its centre is a mean and needn't be a level. Weight in a distant band can pull a mark far out, and the centre too.", "In reality the 5f states of Pa are much changed by spin–orbit coupling and by correlation, which are left out, so their figures are only a rough guide.", "The shares of the highest filled and the lowest empty state are means over any states that are degenerate with them. Those within 0.3 eV can differ, since a flatter band nearby can outweigh that state.", "The rest of the states lies in shells that aren't named, such as most elements' outer s, or in no orbital, as between the atoms. Most metals' empty p shells aren't projected on, so their neighbours' counts and shares take in part of that weight.", "The d shell of Pa is wide enough to take in part of the neighbours' states, so its weight in the filled states can be too high.", "These states are calculated without spin–orbit coupling, which would split Pb 6p.", "The remaining notes are on the crystal's structure and ground state.", "Few compounds of Pa have been made, so a missing competing phase is likelier than usual.", "A partly filled 5f shell has several states in r²SCAN, and a calculation can end in one that is up to 0.1 eV per atom above the lowest, with another gap and another ranking of the magnetic orders.", "r²SCAN puts the filled 5f levels of protactinium too high and the empty ones too low, so the real gap may be much wider than r²SCAN's, as it was by 1.5 to 2 eV in our tests of three dioxides.", "With spin–orbit coupling a gap in r²SCAN+rVV10 is usually too narrow, so it needn't be nearer the real one than the gap without.", "r²SCAN+rVV10 can choose the wrong magnetic order, or give one to a crystal that really has none."], "caution": "The crystal's structure or ground state is in some doubt; see the notes after the results.", "values": {"filled_shells": {"Pb 6s": {"electrons_per_atom": 2.0, "centre_eV": -7.59, "lower_mark_eV": -9.2, "upper_mark_eV": -2.0}, "Pb 6p": {"electrons_per_atom": 1.2, "centre_eV": null, "lower_mark_eV": null, "upper_mark_eV": -3.3}, "Pa 6d": {"electrons_per_atom": 2.1, "centre_eV": null, "lower_mark_eV": null, "upper_mark_eV": -3.9}, "Pa 5f": {"electrons_per_atom": 1.8, "centre_eV": -1.56, "lower_mark_eV": -4.1, "upper_mark_eV": 0.0}, "Cl 3p": {"electrons_per_atom": 5.4, "centre_eV": -3.75, "lower_mark_eV": -5.1, "upper_mark_eV": -2.4}}, "shares_within_0.3_eV_of_the_valence_band_top_percent": {"Pa 5f": 100}, "shares_within_0.3_eV_of_the_conduction_band_bottom_percent": {"Pa 5f": 87, "Cl 3p": 10, "the rest": 3}, "shares_of_the_highest_filled_state_percent": {"Pa 5f": 100}, "shares_of_the_lowest_empty_state_percent": {"Pa 5f": 87, "Cl 3p": 10, "the rest": 3}, "other_spins_edge_below_the_valence_band_top_eV": 1.38, "other_spins_edge_above_the_conduction_band_bottom_eV": 0.3, "top_and_bottom_have_opposite_spins": false}, "structure": {"cell": {"a": 6.245, "b": 8.547, "c": 6.487, "beta": 91.71}, "sites": [["Na", "2i", 0, 0.2394, 0], ["Pb", "1g", 0.5, 0, 0.5], ["Pa", "1h", 0.5, 0.5, 0.5], ["Cl", "2m", 0.2341, 0, 0.1522], ["Cl", "2n", 0.2437, 0.5, 0.1683], ["Cl", "4o", 0.2625, 0.2731, 0.6566]], "relaxed_in": "r²SCAN+rVV10", "starting_structure": "a calculated one from the Alexandria database"}, "ground_state": {"method": "r²SCAN+rVV10", "program": "our DFT code", "energy_above_hull_meV_per_atom": 52, "magnetic_order": "ferromagnetic", "kind_of_order_is_decided_in_this_method": false}, "notes_on_the_results": {"notes": ["Part of Pb 6p lies far down, among the s bands, which pull its lower mark down to −15.5 eV, and can pull its centre too, which comes out at −5.91 eV, so neither is given as a value.", "Part of Pa 6d lies far down, among the s bands, which pull its lower mark down to −16.4 eV, and can pull its centre too, which comes out at −6.91 eV, so neither is given as a value.", "The remaining notes are on the crystal's structure and ground state.", "The ground state's moments on protactinium are the spins alone, without the orbital moments that spin–orbit coupling brings. The real moments on protactinium, and their order, may be quite different, or they may vanish.", "The magnetic order is undecided, since the lowest states are too close to rank with confidence."]}, "run_times": {"this_property": ["Our DFT code, r²SCAN+rVV10 single point with density of states (12 atoms, 48 k-points, 567-point k-mesh for the density of states, spin-polarised): 68 s on 16 vCPUs (Intel Xeon)."]}}